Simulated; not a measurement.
{"formula": "ZrSe3", "space_group": "P2_1/m", "property": "band gap under pressure", "method": {"name": "r²SCAN+rVV10, from cells of slightly less and more volume with the shape and atoms relaxed, at 0 K", "program": "dft", "known_error": "In our tests of r²SCAN on nine mostly stiff crystals without moments, the gap's dE/d ln V was on average 1.0 eV from the measured one and its dE/dP 7 meV per GPa, though a soft crystal's error per GPa can be many times that."}, "notes": ["Its molecules, chains or layers are only weakly bound to one another, so the modulus, and any slope per GPa, is rough."], "caution": "The crystal's structure or ground state is in some doubt; see the notes after the results.", "values": {"gap_slope_with_pressure_meV_per_GPa": -141, "gap_slope_with_log_volume_eV": 4.88, "least_direct_gap_slope_with_log_volume_eV": 4.53, "hydrostatic_bulk_modulus_GPa": 34.6}, "structure": {"cell": {"a": 5.438, "b": 3.762, "c": 9.494, "beta": 97.56}, "sites": [["Zr", "2e", 0.2144, 0.25, 0.3435], ["Se", "2e", 0.0445, 0.25, 0.8267], ["Se", "2e", 0.6141, 0.25, 0.8326], ["Se", "2e", 0.737, 0.25, 0.4456]], "relaxed_in": "r²SCAN+rVV10", "starting_structure": "a measured one from the Crystallography Open Database"}, "ground_state": {"method": "r²SCAN+rVV10", "program": "dft", "energy_above_hull_meV_per_atom": 0, "band_gap_eV": 0.61, "magnetic_order": "none"}, "notes_on_the_results": {"notes": ["With 2% less and more volume (steps of 0.02 in ln V), and the shape and atoms relaxed, the pressure changes by +0.76 and −0.62 GPa, which is a bulk modulus of 34.6 GPa. Each 1% of volume changes a by 0.26%, b by 0.14% and c by 0.60%, and the angles too.", "The r²SCAN+rVV10 gap changes by −98 meV when squeezed and by +97 meV when stretched, so dE/d ln V is 4.88 eV and dE/dP is −141.0 meV per GPa.", "The least direct gap changes by −92 meV when squeezed and by +89 meV when stretched, so its dE/d ln V is 4.53 eV and its dE/dP is −131.1 meV per GPa.", "The remaining notes are on the crystal's structure and ground state.", "At its size, the gap in r²SCAN+rVV10 is typically 20 to 40% too narrow, by our tests, and can be under half the real one."]}, "run_times": {"this_property": ["r²SCAN+rVV10 relaxation in a fixed cell, 7 runs (8 atoms, 210 k-points): from 10 s (1 step) to 34 s (7 steps) on 16 vCPUs, summing to 2.9 min.", "r²SCAN+rVV10 single point with band energies, 3 runs (8 atoms, 120 k-points, bands at 74 k-points): 5 to 8 s each on 16 vCPUs, summing to 19 s.", "Together these used 51 vCPU-minutes."]}}